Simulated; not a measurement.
{"formula": "SrPtIn3", "space_group": "Pnma", "property": "plasma frequency and Fermi velocity", "method": {"name": "r²SCAN", "program": "The DFT code and BoltzTraP2 26.3.1", "known_error": "In our tests on 28 metals, its plasma frequencies missed the measured ones by 13% in the median and were mostly too high, most of all in the magnets Fe and FeSn, at 1.7 and 2.6 times the measured."}, "notes": ["BoltzTraP2 interpolated the bands from 1308 irreducible k-points. The sums over the Fermi surface are at 300 K, without spin–orbit coupling. The plasma frequency is Drude's, unscreened. All electrons are taken to have one mean free path λ, which isn't calculated. Correlations that make electrons heavier are left out."], "values": {"plasma_frequency_eV": 3.24, "rms_fermi_velocity_1e5_m_per_s": 5.84, "resistivity_times_mean_free_path_1e-16_ohm_m2": 28.9, "lowest_plasma_frequency_eV": 2.23, "highest_plasma_frequency_eV": 4.39, "resistivity_times_mean_free_path_along_best_axis_1e-16_ohm_m2": 16.4, "resistivity_times_mean_free_path_along_worst_axis_1e-16_ohm_m2": 55.0}, "structure": {"cell": {"a": 9.093, "b": 4.55, "c": 12.046}, "sites": [["Sr", "4c", 0.1943, 0.25, 0.0033], ["Pt", "4c", 0.1092, 0.25, 0.3587], ["In", "4c", 0.0583, 0.25, 0.5865], ["In", "4c", 0.3582, 0.25, 0.7125], ["In", "4c", 0.3925, 0.25, 0.2943]], "relaxed_in": "r²SCAN", "starting_structure": "a calculated one from the Alexandria database"}, "ground_state": {"method": "r²SCAN", "program": "dft", "energy_above_hull_meV_per_atom": 30, "magnetic_order": "none"}, "notes_on_the_results": {"notes": ["The plasma frequency is 4.39 eV along b, 2.70 along a and 2.23 along c, with a root mean square of 3.24. On their own k-mesh, these sums have 0.29 states per eV and atom at the Fermi level.", "The resistivity times λ is 16.4 × 10⁻¹⁶ Ω m² along b, 40.6 along a and 55.0 along c, with a harmonic mean of 28.9."]}, "run_times": {"this_property": ["r²SCAN single point with band energies, 10 runs (20 atoms, 108 k-points): from 27 s (bands at 36 k-points) to 1.9 min (bands at 320 k-points) on 16 vCPUs, summing to 14 min.", "BoltzTraP2, band interpolation and Boltzmann transport, 5 runs (20 atoms, 12 bands): from 2 s (36 irreducible k-points) to 10 s (1,308 irreducible k-points) on 4 vCPUs (Intel Xeon), summing to 22 s.", "Together these used 3.7 vCPU-hours."]}}